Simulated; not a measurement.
{"formula": "Bi2MoO6", "space_group": "I-42m", "property": "orbital make-up of the electronic states", "method": {"name": "r²SCAN, with Löwdin's projections of the states", "program": "our DFT code", "known_error": "In our tests on 61 crystals, our DFT code and VASP agreed within 0.05 eV on a centre and 1 point on a share nine times in ten, but another choice of orbitals often changes a share by 10 to 60% of itself, and typically moves a centre by 0.1 eV, or by 0.3 for an early metal's d and 0.7 for a metal's p."}, "notes": ["Our DFT code projects the states on free atoms' orbitals, made orthogonal by Löwdin's method, and our own script averages over energy, so counts and shares are approximate.", "A shell's centre is the mean energy of the middle 80% of its filled states, over all its element's atoms, and its marks are the means around their 10% and 90% points. Its count includes its share of the bonds, so a formally empty shell has one too.", "What a shell has below the lowest energy that is counted, as in the 2s bands of N, O and F, is left out, so its count can be short.", "Energies are from the valence-band top, and states are counted down to −12 eV, or −17 for Bi 6s. A shell may have gaps between its marks, so its centre is a mean and needn't be a level. Weight in a distant band can pull a mark far out, and the centre too.", "The shares of the highest filled and the lowest empty state are means over any states that are degenerate with them. Those within 0.3 eV can differ, since a flatter band nearby can outweigh that state.", "The rest of the states lies in shells that aren't named, such as most elements' outer s, or in no orbital, as between the atoms. Most metals' empty p shells aren't projected on, so their neighbours' counts and shares take in part of that weight.", "These states are calculated without spin–orbit coupling, which would split Bi 6p.", "The remaining notes are on the crystal's structure and ground state.", "With spin–orbit coupling a gap in r²SCAN is usually too narrow, so it needn't be nearer the real one than the gap without."], "caution": "The crystal's structure or ground state is in some doubt; see the notes after the results.", "values": {"filled_shells": {"Bi 6s": {"electrons_per_atom": 1.8, "centre_eV": -7.96, "lower_mark_eV": -9.7, "upper_mark_eV": -0.3}, "Bi 6p": {"electrons_per_atom": 1.2, "centre_eV": -3.67, "lower_mark_eV": -5.0, "upper_mark_eV": -1.7}, "Mo 4d": {"electrons_per_atom": 3.4, "centre_eV": -4.07, "lower_mark_eV": -4.9, "upper_mark_eV": -2.5}, "O 2p": {"electrons_per_atom": 4.9, "centre_eV": -2.34, "lower_mark_eV": -4.8, "upper_mark_eV": -0.6}}, "shares_within_0.3_eV_of_the_valence_band_top_percent": {"O 2p": 74, "Bi 6s": 18, "Bi 6p": 2, "Mo 4d": 2, "the rest": 4}, "shares_within_0.3_eV_of_the_conduction_band_bottom_percent": {"Bi 6p": 41, "Mo 4d": 27, "O 2p": 18, "Bi 6s": 1, "the rest": 13}, "shares_of_the_highest_filled_state_percent": {"O 2p": 75, "Bi 6s": 18, "Mo 4d": 2, "Bi 6p": 1, "the rest": 4}, "shares_of_the_lowest_empty_state_percent": {"Bi 6p": 57, "Mo 4d": 16, "O 2p": 8, "Bi 6s": 1, "the rest": 17}}, "structure": {"cell": {"a": 4.207, "c": 15.902}, "sites": [["Bi", "4e", 0, 0, 0.3195], ["Mo", "2a", 0, 0, 0], ["O", "4d", 0, 0.5, 0.25], ["O", "8i", 0.2349, 0.2349, 0.0677]], "relaxed_in": "r²SCAN", "starting_structure": "a calculated one from the Alexandria database"}, "ground_state": {"method": "r²SCAN", "program": "our DFT code", "energy_above_hull_meV_per_atom": 116, "magnetic_order": "none"}, "notes_on_the_results": {"notes": ["The remaining notes are on the crystal's structure and ground state.", "The crystal lies 116 meV per atom above another structure of this formula, a measured one (COD 9011351) in space group Pca2_1.", "Without spin–orbit coupling, a wide gap in r²SCAN of an oxide of Bi is typically within about 10% of the measured edge of absorption."]}, "run_times": {"this_property": ["Our DFT code, r²SCAN single point with density of states (9 atoms, 6×6×6 k-mesh, 14×14×14 k-mesh for the density of states): 28 s on 16 vCPUs (Intel Xeon)."]}}